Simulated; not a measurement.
{"formula": "MgTa2Ir3", "space_group": "P4/mmm", "property": "orbital make-up of the electronic states", "method": {"name": "r²SCAN, with Löwdin's projections of the states", "program": "our DFT code", "known_error": "In our tests on 61 crystals, our DFT code and VASP agreed within 0.05 eV on a centre and 1 point on a share nine times in ten, but another choice of orbitals often changes a share by 10 to 60% of itself, and typically moves a centre by 0.1 eV, or by 0.3 for an early metal's d and 0.7 for a metal's p."}, "notes": ["Our DFT code projects the states on free atoms' orbitals, made orthogonal by Löwdin's method, and our own script averages over energy, so counts and shares are approximate.", "A shell's centre is the mean energy of the middle 80% of its filled states, over all its element's atoms, and its marks are the means around their 10% and 90% points. Its count includes its share of the bonds, so a formally empty shell has one too.", "Energies are from the Fermi level, and states are counted down to −12 eV, or −17 for Ta 5d. A shell may have gaps between its marks, so its centre is a mean and needn't be a level. Weight in a distant band can pull a mark far out, and the centre too.", "Densities of states are of both spins, and are converged to about 5%, except beside narrow peaks and in dips. Those at the Fermi level are averaged over about 0.1 eV, so beside a steep edge they take in its tail.", "The rest of the states lies in shells that aren't named, such as most elements' outer s, or in no orbital, as between the atoms. Most metals' empty p shells aren't projected on, so their neighbours' counts and shares take in part of that weight.", "These states are calculated without spin–orbit coupling, which would split Ir 5d and Ta 5d."], "values": {"filled_shells": {"Ta 5d": {"electrons_per_atom": 3.9, "centre_eV": -3.41, "lower_mark_eV": -5.9, "upper_mark_eV": -0.5}, "Ir 5d": {"electrons_per_atom": 8.0, "centre_eV": -3.37, "lower_mark_eV": -5.5, "upper_mark_eV": -1.4}}, "states_at_the_fermi_level_per_eV_per_atom": 0.62, "mean_states_per_eV_per_atom_in_ranges_from_the_fermi_level": {"−1.5 to 0 eV": 0.57, "−0.3 to 0 eV": 0.57, "0 to 0.3 eV": 0.68, "0 to 1.5 eV": 0.57}, "shares_at_the_fermi_level_percent": {"Ta 5d": 56, "Ir 5d": 32, "the rest": 12}, "states_at_the_fermi_level_per_eV_per_atom_of_its_element": {"Ta 5d": 1.04, "Ir 5d": 0.4}}, "structure": {"cell": {"a": 2.959, "c": 10.729}, "sites": [["Mg", "1a", 0, 0, 0], ["Ta", "2g", 0, 0, 0.324], ["Ir", "1d", 0.5, 0.5, 0.5], ["Ir", "2h", 0.5, 0.5, 0.1664]], "relaxed_in": "r²SCAN", "starting_structure": "a calculated one from the Alexandria database"}, "ground_state": {"method": "r²SCAN", "program": "our DFT code", "energy_above_hull_meV_per_atom": 56, "magnetic_order": "none"}, "notes_on_the_results": {"notes": ["Within 1.5 eV of the Fermi level the density of states, per eV and atom and averaged over about 0.1 eV, is highest (0.70) at +0.20 eV. Within 1.5 eV of the Fermi level it is lowest (0.48) at +0.85 eV."]}, "run_times": {"this_property": ["Our DFT code, r²SCAN single point with density of states (6 atoms, 576 k-points, 2,904-point k-mesh for the density of states): 37 s on 4 vCPUs (AMD EPYC)."]}}